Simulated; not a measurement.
{"film": "Mo", "face": "Mo(110)", "precursor": "MoH2(EtCp)2", "co_reactants": ["N2O"], "abbreviations": {"EtCpH": "1-ethylcyclopentadiene, C7H10", "EtCp": "ethylcyclopentadienyl, C7H9"}, "about": "A calculated cycle of thermal atomic layer deposition (ALD), in growth on one face of the film itself, so it says nothing of nucleation on another material. Its values are calculated, and use a measurement only where they say so. The precursor and the process may never have been tried, and volatility wasn't calculated. * marks an adsorbed species, (g) a gas and (s) a solid. Formulas show which atoms are joined, and no multiple bonds.", "caveat": "In rev-vdW-DF2's tests of this slab with Cl, CO and an adatom, a finer k-mesh than the energies' moved an energy of adsorption by up to 0.03 eV (1.5%), a wider cell (where the site was the same) by 0.02 eV (0.8%), and more held layers by 0.02 eV (0.9%), where the percentages are of those energies' mean size. ", "series": ["Thermal ALD on Mo(110) with N2O, in which the metal's precursor changes", "Thermal ALD on Mo(110) from MoH2(EtCp)2, in which the co-reactant changes", "Thermal ALD from MoH2(EtCp)2 and N2O, in which the film or its face changes"], "conditions": "MoH2(EtCp)2 at 10 Pa for 2 s, then N2O at 100 Pa for 10 s, each followed by 5 s in vacuum.", "method": {"slab": "The slab was cut from the crystal at rev-vdW-DF2's lattice (a = 3.149 Å), and is 6.7 Å thick, with its lowest 50% of atoms held.", "dft": "Plane-wave PAW DFT in our DFT code. Each adsorbed fragment and each step was calculated alone on a slab about 11 to 14 Å wide. Learned potentials proposed poses and paths, and rev-vdW-DF2 gave the structures and the adsorbates' harmonic vibrations. r²SCAN+rVV10, optB88-vdW and RPBE are single points on those. optB88-vdW is close kin to rev-vdW-DF2, so their agreement shows little. RPBE has no dispersion, and can leave a molecule unbound on those structures, which acts as a false barrier to its landing, so its kinetics means little for bulky precursors.", "network": "The steps were listed by rule: the loss of each ligand, the scissions of small fragments, chosen transfers of H and of ligands, and the ways to volatile products. A step outside that list may be faster. A metal complex or silane that any of our cycles doses is taken only in the pose in which it lands, even where a step makes it on the face. Some have a form that is lower by 0.2 to about 2 eV, so such a step can be far too slow. A larger ligand breaks down only by the one or two routes that a rough search with the learned potential PET-MAD found easiest, and takes H in one order. That choice matters: for one Ru precursor, adding other cycles' carbon fragments cut the growth 7 to 600 times, and the precursor's own deposition thousands of times.", "rates": "Harmonic transition-state theory, on the adsorbates' own modes less a saddle's lowest, with those under 50 cm⁻¹ raised to that, and ideal gases with their full entropy. There's no tunnelling, and equivalent paths count once. Diffusion and a molecule's landing in its adsorbed state are assumed to have no barrier. An atom joins or leaves a solid, with no barrier, as a bare adatom. On a flat face a lone one usually lies well above the solid, so the last ligand may leave more easily at a real step or island. A metal atom can also do so with one of the face's O, as at a kink, and in a further run with one halogen. Either can give etching, which may or may not be real. Where DFT's layers of a compound film's own elements, or of Al or Zn, gather into islands, atoms also pass straight between those and the solids, which can speed etching as well as growth, though a step's values are a lone adatom's. Other atoms first have to leave theirs.", "simulation": "Our own mean-field rate equations, with 15 sites a nm² and nothing fitted to measurements, ran from the clean face for up to 100 cycles. Residues can go on building up for thousands, so even a growth that isn't marked as still changing may later fall, or stop. By-products never return, one with a metal, Si or B but no C or H leaves no faster than its vapour pressure in that functional allows (where it isn't also a reactant, and the calculated solids and 100 Pa of O2 can make it up; RPBE's is often many powers of ten above the others', and can give false etching), and the face keeps its structure. In a cycle, residues stay on top and block the face, and a solid that their chemical potentials favour is only noted. The precursor was also run by itself, on the steps that all its cycles on this face share, and once more with its metal's carbides, nitrides, oxides and phosphides free to grow and one atomic layer of the film within reach. Any carbon of its own can also become graphite, with no barrier, in a third such run, and in no other. In those three its own O, and its N except on a nitride, are crowded as its other fragments are. No other solid has a surface of its own, so the model can miss the growth of an oxide that ends a real window. The cycles ended sooner only where they repeated exactly, or were very slow to integrate. Any others are marked as still changing if their deposit varied by over 5% plus 0.005 atoms a nm² in the last 30, unless they swing. A swing's mean can depend on the time steps. Bare foreign adatoms that are under 1e-20 a site name no solid, unless the face also holds islands of them, or bare carbon chains.", "crowding": "A fragment's binding weakens as in DFT's layers of it, or of one with the same two or more atoms other than H, and steeply beyond the densest, which a small cell can make too sharp for a large ligand. Any other, and NH3, is raised by the layer's spreading pressure times its van der Waals footprint, and if it's volatile by at most its binding. Any attraction in DFT's layers is left out, unless single atoms gather into islands. A gas with a calculated vapour pressure counts as volatile above 1e-4 Pa, a sharp switch that can itself start or stop the growth. Only this cycle's own layers lend their curves, so another cycle on this face may crowd the same fragment differently. A molecule that may lie on top of the layer takes almost no room, so one that evaporates slowly can pile up past a layer. A metal complex's saddle is raised as its reactants are, and any other by the mean of its two sides. There are no hydrogen bonds between unlike species, so NH3 and H2O are hindered too much. In 5678 of our rev-vdW-DF2 calculations of a fragment or a saddle in a layer of another, made after this rule was chosen, the mean rise was 0.52 eV, and 0.80 eV by this rule, whose mean error was 0.50 eV (77% of the rises' mean size). 40% of those layers were of O, CO, Cl or F, and 75% on pure metals. A full layer can jam, since a step's products need their whole size in it, which can give a false lack of growth. Growth can be very sensitive to those sizes: making one residue 7% smaller cut one cycle's a hundredfold, and giving fragments that differ only in H their own sizes, in place of one, moved some onsets by over 200 K, in several functionals alike. The model also assumes that H crowds only H, that bare metal atoms crowd only each other, that a co-reactant's own O, N, halogen, Si, B, Al or Zn species crowd only each other (but for O beside a halide or oxide precursor), and that all the rest crowd each other. In DFT's layers those groups do crowd each other. The assumption stands in for a real layer's defects and for reactions on top of it, so the groups' amounts can add up to more than a real face holds. One further run has a single group. Where a layer was calculated in two cells, and its lone fragment binds more strongly in the wider one than in the narrower, that gain counts as part of the crowding here, also for the fragments that take its curve, and so isn't in the printed steps."}, "checks_against_measurements": ["This model missed our pass mark against published processes (70% of each outcome right, and temperatures within 50 K, better than guessing their median and 75% in order). So did an earlier version, whose cases guided its changes. It ran at its own doses, on flat faces, and is fitted to no case, but wasn't built blind to any. Growth counted, self-limited or not, at any temperature that the paper tried, unless one foreign solid stayed favoured. The figures are rev-vdW-DF2's. Its new cases are too few for a pass. Of 6 processes that grew the metal, it grew it in 3, but all of those are just old cases with one more dose. In 6 that grew an oxide or a nitride, it grew no metal, but nothing else either. For 7 precursors, its temperatures of decomposition were a mean 219 K from the published ones (42% of the absolute temperature; +162 K with its sign), or 120 K (23%; +40 K) if their carbon can become graphite, against 85 K for guessing their median. Many of the published ones are only upper bounds, and one is disputed. On the old cases, which are no test of the changes, it grew the metal in 19 of the 24 that did (RPBE in 4, and rev-vdW-DF2 in 2 if every adsorbate crowds every other), and wrongly in 3 of the 11 that didn't. It was off by 78 K (16%; +58 K) in 18 lowest reported temperatures of growth, against 47 K for guessing, and by 267 K (50%; +255 K) in 8 of decomposition, or 126 K (24%; +37 K) with graphite, against 86 K. Temperatures outside 50 to 650 °C count as those ends, and without graphite 9 of the 15 precursors didn't decompose below 650 °C. Most of the processes that grew the metal burn the ligands of Ru, Rh or Ir, and none confirms the model's growth from a chloride, or of a silicide or an aluminide.", "Against the tabulated enthalpies of 26 whole reactions of 12 precursors (halides, carbonyls and RuO₄), for each molecule of precursor, the mean absolute error was 1.57 eV (47% of the mean size) in rev-vdW-DF2, 1.59 (47%) in r²SCAN+rVV10, 1.94 (57%) in optB88-vdW and 1.76 (52%) in RPBE. Every one was too far uphill in every method, so the methods' spread doesn't show this error. VASP repeated three of them in all but RPBE, and was a further 0.05 to 0.36 eV uphill (2% to 13% of the error). In rev-vdW-DF2, 93 differences between them of over 0.3 eV (5.1 on average) were 15% off, and 95% had the right sign. So rev-vdW-DF2 missed our pass mark (0.5 eV and 15%). For 3 that burn two precursors' ligands, the mean absolute error was 5.53 eV (8.9% of the mean size) in rev-vdW-DF2, 4.46 (7.1%) in r²SCAN+rVV10, 5.67 (9.1%) in optB88-vdW and 4.88 (7.8%) in RPBE. So rev-vdW-DF2 missed our pass mark (the same).", "Against 15 barriers of small molecules on Ru, Rh, Ir and NiAl, derived from measurements (three are those of functionals that match molecular beams, one of them RPBE), the mean absolute error was 0.41 eV (46% of the mean size) in rev-vdW-DF2, 0.50 (55%) in r²SCAN+rVV10, 0.35 (39%) in optB88-vdW and 0.16 (18%) in RPBE. On average rev-vdW-DF2 put the 7 from the gas 0.56 eV (77%) too low, the 5 splittings on the surface 0.29 eV (31%) too low and the 3 recombinations 0.28 eV (22%) too high. In rev-vdW-DF2, 29 differences between them of over 0.2 eV (0.87 on average) were 58% off, and 86% had the right sign. So rev-vdW-DF2 missed our pass mark (0.2 eV and 25%, with differences under 50% off and 85% right in sign). RPBE met it. Trends between faces are barely tested. No measured case had a halogen, a precursor or a large ligand, or was on Mo or a silicide.", "Against 9 binding energies of H, O and small molecules on Ru, Rh and Ir, derived from measurements, the mean absolute error was 0.33 eV (29% of the mean size) in rev-vdW-DF2, 0.49 (43%) in r²SCAN+rVV10, 0.33 (29%) in optB88-vdW and 0.29 (25%) in RPBE. In rev-vdW-DF2, all of them were too strong. RPBE's error is mostly that of NH₃ and two alkanes, which it binds too weakly or not at all. In rev-vdW-DF2, 7 differences between them of over 0.2 eV (0.61 on average) were 25% off, and 100% had the right sign. So rev-vdW-DF2 missed our pass mark (0.2 eV and 25%, with differences under 50% off and 85% right in sign). Trends between faces are barely tested. No measured case had a halogen, a precursor or a large ligand, or was on Mo or a compound."], "this_network": {"fragments": 103, "steps": {"with a saddle": 181, "with no saddle on their lowest proposed path": 2, "with an estimated top": 7, "dropped, since a fragment of theirs falls apart by itself": 2}, "layers": 17}, "how_steps_are_given": "Each functional's list is the reaction energy and the barrier (electronic, in eV), and log10 of the rate constant per second at 200, 300 and 400 °C. All are for the bare face, and count from reactants that lie apart, so crowding changes them. A rate is the constant times each reactant's coverage, and a landing's is for one site at its dose's pressure. The bonds and the prefactor are rev-vdW-DF2's, and the prefactor goes with the electronic barrier at 300 °C. The lists of fastest steps rank only scissions, chosen transfers and desorption, and not additions or most other reverse steps, which may be faster.", "cycle": {"simulation": "rev-vdW-DF2's at 400 °C", "outcome": "self-limited growth, with solid MoO2 favoured", "its last cycle's balance for each Mo atom, to two figures, without traces but with side reactions, which an endless supply of gas can make huge": "MoH2(EtCp)2(g) + 1.1e+07 N2O(g) → Mo(s) + 0.077 cyclo[C(CHCH3)CHCHCHCH](g) + 13 CO2(g) + 0.52 CO(g) + 9.7 H2(g) + 1.1e+07 N2(g) + 5.4e+06 O2(g)", "route": "One closed route along that cycle's net flows, for one unit of Mo. Others run beside it, so its net reaction needn't be the balance.", "net": {"reaction": "MoH2(EtCp)2(g) + 28 N2O(g) → Mo(s) + 14 CO2(g) + 10 H2(g) + 28 N2(g)", "electronic energy, and free energy at 200, 300 and 400 °C with each gas at 1 bar, in eV": {"rev-vdW-DF2": [-61.86, -80.09, -83.29, -86.56], "r²SCAN+rVV10": [-64.27, -82.51, -85.7, -88.97], "optB88-vdW": [-64.66, -82.9, -86.09, -89.36], "RPBE": [-65.03, -83.26, -86.45, -89.72]}, "agreement": "The functionals agree on the sign at 300 °C, where they differ by up to 3.16 eV, or 4% of its mean size.", "by_other_methods": {"about": "Enthalpy at 298 K, partly from measurement. The gases and the solid's free atoms are in each method, in Gaussians, with rev-vdW-DF2's vibrations. The atoms condense by their elements' measured enthalpies of sublimation (CRC Handbook, 2000), and a compound forms from its elements in rev-vdW-DF2. It has no spin–orbit coupling, whose lowering of a heavy atom would put deposition further downhill. No rate or simulation uses it. Against the tabulated enthalpies of 12 reductions of gaseous halides and oxides by H₂, the mean absolute error was 0.46 eV (20% of the mean size) in ωB97M-V, 0.55 (23%) in ωB97M(2) and 0.35 (15%) in CCSD(T). So ωB97M-V missed our pass mark (0.5 eV and 15%). On the 26 reactions by which the slabs' methods were checked, the mean absolute error was 0.72 eV (21% of the mean size) in ωB97M-V, 0.85 (25%) in ωB97M(2) and 0.32 (9.4%) in CCSD(T). On the 3 that burn ligands, the mean absolute error was 1.68 eV (2.7% of the mean size) in ωB97M-V, 1.68 (2.7%) in ωB97M(2) and 0.32 (2.1%) in CCSD(T) (on the 1 that gave a value). No scored case had Rh or Ir.", "enthalpy_at_25_°C_eV": {"CCSD(T)": -83.43, "ωB97M-V": -83.37, "ωB97M(2)": -82.08}}}, "doses": [{"dose": "MoH2(EtCp)2", "sum": "MoH2(EtCp)2(g) → Mo(s) + 10 H2(g) + 7 C2*", "steps": [{"step": "MoH2(EtCp)2(g) → MoH2(EtCp)2*", "rev-vdW-DF2": [-4.77, 0.0, 3.7, 3.6, 3.6], "r²SCAN+rVV10": [-5.22, 0.0, 3.7, 3.6, 3.6], "optB88-vdW": [-4.59, 0.0, 3.7, 3.6, 3.6], "RPBE": [-2.17, 0.0, 3.7, 3.6, 3.6]}, {"step": "MoH2(EtCp)2* → MoH(EtCp)2* + H*, with no saddle by assumption", "note": "Many starts of MoH2(EtCp)2* fell apart as they relaxed on the learned potential PET-MAD, so the simulation lets it split and rejoin with no saddle, beside any path that has one. DFT didn't test that.", "reaction_energy_eV": {"rev-vdW-DF2": -0.23, "r²SCAN+rVV10": -0.28, "optB88-vdW": -0.23, "RPBE": 0.01}}, {"step": "MoH(EtCp)2* → Mo(EtCp)2* + H*", "rev-vdW-DF2": [-0.23, 0.12, 12.3, 12.5, 12.7], "r²SCAN+rVV10": [-0.26, 0.16, 11.9, 12.2, 12.3], "optB88-vdW": [-0.21, 0.11, 12.5, 12.6, 12.7], "RPBE": [-0.17, 0.04, 13.0, 13.1, 13.1], "bonds_at_the_saddle": "Mo–H 2.50 Å", "log10_prefactor": 13.6}, {"step": "Mo(EtCp)2* → Mo(cyclo[C(CHCH3)CHCHCHCH])(EtCp)* + H*", "rev-vdW-DF2": [-0.56, 0.54, 8.2, 9.1, 9.7], "r²SCAN+rVV10": [-0.62, 0.57, 8.0, 8.8, 9.5], "optB88-vdW": [-0.51, 0.59, 7.7, 8.6, 9.3], "RPBE": [-0.56, 0.56, 8.0, 8.9, 9.5], "bonds_at_the_saddle": "C–H 1.57 Å", "log10_prefactor": 13.8}, {"step": "Mo(cyclo[C(CHCH3)CHCHCHCH])(EtCp)* → Mo(EtCp)* + cyclo[C(CHCH3)CHCHCHCH]*", "rev-vdW-DF2": [-0.08, 0.56, 7.5, 8.5, 9.3], "r²SCAN+rVV10": [-0.16, 0.6, 7.1, 8.2, 9.0], "optB88-vdW": [0.02, 0.51, 8.0, 9.0, 9.6], "RPBE": [0.46, 0.49, 8.3, 9.2, 9.8], "bonds_at_the_saddle": "Mo–C 3.19 Å", "log10_prefactor": 13.5}, {"step": "Mo(EtCp)* → Mo(cyclo[C(CHCH3)CHCHCHCH])* + H*", "rev-vdW-DF2": [-0.63, 0.27, 11.0, 11.3, 11.5], "r²SCAN+rVV10": [-0.76, 0.28, 10.9, 11.2, 11.5], "optB88-vdW": [-0.54, 0.33, 10.3, 10.7, 11.1], "RPBE": [-0.39, 0.36, 10.0, 10.5, 10.8], "bonds_at_the_saddle": "C–H 1.48 Å", "log10_prefactor": 13.7}, {"step": "Mo(cyclo[C(CHCH3)CHCHCHCH])* → Mo* + cyclo[C(CHCH3)CHCHCHCH]*", "rev-vdW-DF2": [-0.04, 0.18, 11.1, 11.5, 11.7], "r²SCAN+rVV10": [-0.01, 0.22, 10.6, 11.0, 11.4], "optB88-vdW": [-0.12, 0.12, 11.7, 12.0, 12.2], "RPBE": [-0.2, 0.11, 11.9, 12.1, 12.2], "bonds_at_the_saddle": "Mo–C 3.06 Å", "log10_prefactor": 13.0}, {"step": "cyclo[C(CHCH3)CHCHCHCH]* → cyclo[C(CHCH2)CHCHCHCH]* + H*", "times": "2", "rev-vdW-DF2": [-0.79, 0.33, 10.6, 11.0, 11.3], "r²SCAN+rVV10": [-0.88, 0.3, 10.9, 11.2, 11.5], "optB88-vdW": [-0.74, 0.41, 9.8, 10.3, 10.7], "RPBE": [-0.67, 0.39, 10.0, 10.5, 10.9], "bonds_at_the_saddle": "C–H 1.51 Å", "log10_prefactor": 13.9}, {"step": "cyclo[C(CHCH2)CHCHCHCH]* → cyclo[C(CHCH)CHCHCHCH]* + H*", "times": "2", "rev-vdW-DF2": [-0.38, 0.72, 6.7, 7.8, 8.6], "r²SCAN+rVV10": [-0.45, 0.72, 6.7, 7.8, 8.6], "optB88-vdW": [-0.33, 0.79, 5.9, 7.1, 8.0], "RPBE": [-0.32, 0.76, 6.2, 7.4, 8.2], "bonds_at_the_saddle": "C–H 1.45 Å", "log10_prefactor": 14.1}, {"step": "cyclo[C(CHCH)CHCHCHCH]* → cyclo[C(CHC)CHCHCHCH]* + H*", "times": "2", "rev-vdW-DF2": [-0.25, 0.64, 7.3, 8.4, 9.1], "r²SCAN+rVV10": [-0.31, 0.71, 6.6, 7.8, 8.6], "optB88-vdW": [-0.25, 0.63, 7.5, 8.5, 9.2], "RPBE": [-0.24, 0.62, 7.5, 8.6, 9.3], "bonds_at_the_saddle": "C–H 1.72 Å", "log10_prefactor": 14.0}, {"step": "cyclo[C(CHC)CHCHCHCH]* → cyclo[C(CC)CHCHCHCH]* + H*", "times": "2", "rev-vdW-DF2": [-0.19, 0.79, 6.1, 7.4, 8.3], "r²SCAN+rVV10": [-0.27, 0.79, 6.1, 7.3, 8.2], "optB88-vdW": [-0.15, 0.85, 5.4, 6.8, 7.8], "RPBE": [-0.15, 0.84, 5.6, 6.9, 7.9], "bonds_at_the_saddle": "C–H 1.52 Å", "log10_prefactor": 14.3}, {"step": "cyclo[C(CC)CHCHCHCH]* → CHCHCHCHCCC*", "times": "2", "rev-vdW-DF2": [-0.13, 0.93, 4.0, 5.6, 6.8], "r²SCAN+rVV10": [-0.21, 0.94, 3.9, 5.6, 6.7], "optB88-vdW": [-0.09, 0.98, 3.5, 5.3, 6.5], "RPBE": [-0.11, 0.97, 3.6, 5.3, 6.5], "bonds_at_the_saddle": "C–C 2.00 Å", "log10_prefactor": 13.8}, {"step": "CHCHCHCHCCC* → CCHCHCHCCC* + H*", "times": "2", "rev-vdW-DF2": [-0.43, 0.42, 9.8, 10.4, 10.9], "r²SCAN+rVV10": [-0.51, 0.44, 9.7, 10.3, 10.8], "optB88-vdW": [-0.43, 0.45, 9.5, 10.2, 10.7], "RPBE": [-0.44, 0.44, 9.6, 10.3, 10.8], "bonds_at_the_saddle": "C–H 1.55 Å", "log10_prefactor": 14.1}, {"step": "CCHCHCHCCC* → CCCHCHCCC* + H*", "times": "2", "rev-vdW-DF2": [-0.52, 0.51, 8.5, 9.3, 9.8], "r²SCAN+rVV10": [-0.63, 0.48, 8.8, 9.5, 10.0], "optB88-vdW": [-0.48, 0.57, 7.9, 8.8, 9.4], "RPBE": [-0.45, 0.61, 7.4, 8.4, 9.1], "bonds_at_the_saddle": "C–H 1.51 Å", "log10_prefactor": 13.8}, {"step": "CCCHCHCCC* → CCHCHCC* + C2*", "times": "2", "rev-vdW-DF2": [-0.55, 1.05, 2.3, 4.2, 5.5], "r²SCAN+rVV10": [-0.58, 1.12, 1.5, 3.5, 5.0], "optB88-vdW": [-0.6, 1.03, 2.5, 4.3, 5.7], "RPBE": [-0.58, 1.09, 1.8, 3.8, 5.2], "bonds_at_the_saddle": "C–C 2.22 Å", "log10_prefactor": 13.4}, {"step": "CCHCHCC* → CHCC* + CHC*", "times": "2", "rev-vdW-DF2": [-0.28, 1.07, 2.7, 4.6, 5.9], "r²SCAN+rVV10": [-0.41, 1.03, 3.1, 4.9, 6.1], "optB88-vdW": [-0.2, 1.16, 1.7, 3.7, 5.1], "RPBE": [-0.21, 1.17, 1.6, 3.6, 5.1], "bonds_at_the_saddle": "C–C 1.90 Å", "log10_prefactor": 13.9}, {"step": "CHCC* → C2* + CH*", "times": "2", "rev-vdW-DF2": [-0.85, 0.48, 8.3, 9.1, 9.8], "r²SCAN+rVV10": [-0.97, 0.49, 8.2, 9.1, 9.7], "optB88-vdW": [-0.89, 0.47, 8.4, 9.2, 9.8], "RPBE": [-0.89, 0.48, 8.3, 9.2, 9.8], "bonds_at_the_saddle": "C–C 1.95 Å", "log10_prefactor": 13.4}, {"step": "CHC* → C2* + H*", "times": "2", "rev-vdW-DF2": [-0.15, 1.0, 3.8, 5.5, 6.6], "r²SCAN+rVV10": [-0.21, 1.02, 3.6, 5.3, 6.5], "optB88-vdW": [-0.14, 1.05, 3.3, 5.1, 6.3], "RPBE": [-0.1, 1.05, 3.3, 5.0, 6.3], "bonds_at_the_saddle": "C–H 1.39 Å", "log10_prefactor": 14.3}, {"step": "CH* → C* + H*", "times": "2", "rev-vdW-DF2": [-0.01, 1.11, 2.3, 4.2, 5.5], "r²SCAN+rVV10": [-0.03, 1.18, 1.5, 3.5, 4.9], "optB88-vdW": [0.04, 1.17, 1.6, 3.6, 5.0], "RPBE": [0.16, 1.24, 0.9, 3.0, 4.5], "bonds_at_the_saddle": "C–H 1.53 Å", "log10_prefactor": 13.9}, {"step": "2 C* → C2*", "rev-vdW-DF2": [-0.13, 1.65, -4.3, -1.3, 0.9], "r²SCAN+rVV10": [-0.1, 1.72, -5.0, -1.9, 0.4], "optB88-vdW": [-0.21, 1.57, -3.5, -0.6, 1.4], "RPBE": [-0.35, 1.39, -1.5, 1.1, 2.8], "bonds_at_the_saddle": "C–C 2.06 Å", "log10_prefactor": 13.2}, {"step": "2 H* → H2*, with no saddle by assumption", "times": "10", "note": "Many starts of H2* fell apart as they relaxed on the learned potential PET-MAD, so the simulation lets it split and rejoin with no saddle, beside any path that has one. DFT didn't test that.", "reaction_energy_eV": {"rev-vdW-DF2": 1.01, "r²SCAN+rVV10": 1.13, "optB88-vdW": 0.99, "RPBE": 0.95}}, {"step": "H2* → H2(g)", "times": "10", "rev-vdW-DF2": [0.4, 0.4, 10.5, 11.1, 11.6], "r²SCAN+rVV10": [0.49, 0.49, 9.5, 10.3, 10.9], "optB88-vdW": [0.35, 0.35, 11.0, 11.6, 11.9], "RPBE": [0.21, 0.21, 12.6, 12.8, 13.0], "log10_prefactor": 14.7}, {"step": "Mo* → Mo(s)", "reaction_energy_eV": {"rev-vdW-DF2": -1.12, "r²SCAN+rVV10": -1.18, "optB88-vdW": -1.03, "RPBE": -0.99}}]}, {"dose": "N2O", "sum": "28 N2O(g) + 7 C2* → 14 CO2(g) + 28 N2(g)", "steps": [{"step": "N2O(g) → N2* + O*", "times": "28", "note": "No minimum was found for N2O*, whose pieces stand for it.", "rev-vdW-DF2": [-6.13, 0.0, 5.1, 5.0, 5.0], "r²SCAN+rVV10": [-6.61, 0.0, 5.1, 5.0, 5.0], "optB88-vdW": [-6.16, 0.0, 5.1, 5.0, 5.0], "RPBE": [-4.94, 0.0, 5.1, 5.0, 5.0]}, {"step": "C2* + O* → CCO*", "times": "7", "rev-vdW-DF2": [2.17, 2.7, -15.2, -10.2, -6.7], "r²SCAN+rVV10": [2.36, 2.87, -17.0, -11.7, -8.0], "optB88-vdW": [2.22, 2.74, -15.7, -10.6, -7.0], "RPBE": [1.98, 2.7, -15.2, -10.2, -6.7], "bonds_at_the_saddle": "C–O 1.58 Å", "log10_prefactor": 13.5}, {"step": "CCO* → CO* + C*", "times": "7", "rev-vdW-DF2": [-0.3, 0.84, 4.9, 6.4, 7.5], "r²SCAN+rVV10": [-0.37, 0.89, 4.4, 6.1, 7.2], "optB88-vdW": [-0.3, 0.79, 5.4, 6.9, 7.9], "RPBE": [-0.23, 0.64, 7.0, 8.2, 9.1], "bonds_at_the_saddle": "C–C 1.78 Å", "log10_prefactor": 13.9}, {"step": "N2* → N2(g)", "times": "28", "rev-vdW-DF2": [1.61, 1.61, -0.6, 2.4, 4.4], "r²SCAN+rVV10": [1.8, 1.8, -2.6, 0.7, 3.0], "optB88-vdW": [1.5, 1.5, 0.6, 3.3, 5.2], "RPBE": [0.78, 0.78, 8.3, 9.7, 10.6], "log10_prefactor": 16.5}, {"step": "C* + O* → CO*", "times": "7", "rev-vdW-DF2": [1.73, 2.56, -13.8, -9.0, -5.7], "r²SCAN+rVV10": [1.88, 2.79, -16.1, -11.0, -7.4], "optB88-vdW": [1.71, 2.54, -13.5, -8.8, -5.5], "RPBE": [1.4, 2.42, -12.3, -7.8, -4.7], "bonds_at_the_saddle": "C–O 1.88 Å", "log10_prefactor": 13.5}, {"step": "CO* + O* → CO2*", "times": "14", "rev-vdW-DF2": [1.47, 1.74, -5.9, -2.7, -0.4], "r²SCAN+rVV10": [1.56, 1.86, -7.2, -3.8, -1.3], "optB88-vdW": [1.51, 1.76, -6.1, -2.8, -0.5], "RPBE": [1.58, 1.77, -6.2, -2.9, -0.6], "bonds_at_the_saddle": "C–O 1.66 Å", "log10_prefactor": 12.6}, {"step": "CO2* → CO2(g)", "times": "14", "rev-vdW-DF2": [1.55, 1.55, 0.1, 3.0, 5.0], "r²SCAN+rVV10": [1.77, 1.77, -2.2, 1.0, 3.3], "optB88-vdW": [1.54, 1.54, 0.2, 3.1, 5.1], "RPBE": [0.58, 0.58, 10.5, 11.6, 12.3], "log10_prefactor": 16.7}]}]}, "competing_reactions": {"fastest_steps_of_each_reactant_and_ligand": {"MoH2(EtCp)2*": [{"step": "MoH2(EtCp)2* → MoH(EtCp)2* + H*, with no saddle by assumption", "values": "as above"}, {"step": "MoH2(EtCp)2* → MoH(EtCp)2* + H*", "rev-vdW-DF2": [-0.23, 0.16, 12.0, 12.3, 12.4], "r²SCAN+rVV10": [-0.28, 0.18, 11.8, 12.1, 12.3], "optB88-vdW": [-0.23, 0.16, 12.0, 12.2, 12.4], "RPBE": [0.01, 0.21, 11.4, 11.8, 12.0], "bonds_at_the_saddle": "Mo–H 2.29 Å", "log10_prefactor": 13.6}, {"step": "MoH2(EtCp)2* → MoH2(cyclo[C(CHCH3)CHCHCHCH])(EtCp)* + H*", "rev-vdW-DF2": [-0.75, 0.3, 10.7, 11.0, 11.3], "r²SCAN+rVV10": [-0.9, 0.3, 10.7, 11.1, 11.3], "optB88-vdW": [-0.67, 0.35, 10.2, 10.6, 11.0], "RPBE": [-0.26, 0.48, 8.8, 9.5, 10.0], "bonds_at_the_saddle": "C–H 1.46 Å", "log10_prefactor": 13.7}, {"step": "MoH2(EtCp)2* → MoH2(EtCp)2(g)", "rev-vdW-DF2": [4.77, 4.77, -33.8, -24.7, -18.4], "r²SCAN+rVV10": [5.22, 5.22, -38.6, -28.7, -21.8], "optB88-vdW": [4.59, 4.59, -31.9, -23.1, -17.0], "RPBE": [2.17, 2.17, -6.1, -1.9, 1.1], "log10_prefactor": 17.2}], "(EtCp)*": [{"step": "(EtCp)* → cyclo[C(CHCH3)CHCHCHCH]* + H*", "rev-vdW-DF2": [-0.65, 0.12, 12.7, 12.7, 12.7], "r²SCAN+rVV10": [-0.78, 0.1, 12.9, 12.9, 12.9], "optB88-vdW": [-0.57, 0.17, 12.2, 12.3, 12.4], "RPBE": [-0.25, 0.35, 10.3, 10.8, 11.1], "bonds_at_the_saddle": "C–H 1.47 Å", "log10_prefactor": 13.8}, {"step": "(EtCp)* → cyclo[C(CH2CH2)CHCHCHCH]* + H*", "rev-vdW-DF2": [-0.56, 0.66, 6.9, 7.8, 8.5], "r²SCAN+rVV10": [-0.67, 0.68, 6.7, 7.6, 8.3], "optB88-vdW": [-0.47, 0.73, 6.2, 7.2, 8.0], "RPBE": [-0.12, 0.99, 3.4, 4.9, 6.0], "bonds_at_the_saddle": "C–H 1.56 Å", "log10_prefactor": 13.6}, {"step": "(EtCp)* + O* → cyclo[C(CHCH3)CHCHCHCH]* + OH*", "rev-vdW-DF2": [0.46, 1.12, 2.3, 4.1, 5.4], "r²SCAN+rVV10": [0.39, 1.13, 2.2, 4.1, 5.4], "optB88-vdW": [0.54, 1.19, 1.5, 3.5, 4.9], "RPBE": [0.85, 1.41, -0.8, 1.5, 3.2], "bonds_at_the_saddle": "C–H 1.59 Å, H–O 1.18 Å", "log10_prefactor": 14.0}]}, "the_precursor_alone": {"about": "One dose and purge of the precursor on the clean face at 400 °C, in rev-vdW-DF2's simulation.", "gases_given_off_less_taken_up_per_nm2": {"H2(g)": 13, "MoH2(EtCp)2(g)": -1.6}, "left_on_each_nm2": {"CCCHCHCCC*": 2.4, "C2*": 1.9, "C*": 0.47, "CCCHCHCC*": 0.097}, "one_of_its_routes": "MoH2(EtCp)2(g) → Mo(s) + 2 CCCHCHCCC* + 8 H2(g)", "steps": [{"step": "MoH2(EtCp)2(g) → MoH2(EtCp)2*", "values": "as above"}, {"step": "MoH2(EtCp)2* → MoH(EtCp)2* + H*, with no saddle by assumption", "values": "as above"}, {"step": "MoH(EtCp)2* → Mo(EtCp)2* + H*", "values": "as above"}, {"step": "Mo(EtCp)2* → Mo(cyclo[C(CHCH3)CHCHCHCH])(EtCp)* + H*", "values": "as above"}, {"step": "Mo(cyclo[C(CHCH3)CHCHCHCH])(EtCp)* → Mo(EtCp)* + cyclo[C(CHCH3)CHCHCHCH]*", "values": "as above"}, {"step": "Mo(EtCp)* → Mo(cyclo[C(CHCH3)CHCHCHCH])* + H*", "values": "as above"}, {"step": "Mo(cyclo[C(CHCH3)CHCHCHCH])* → Mo* + cyclo[C(CHCH3)CHCHCHCH]*", "values": "as above"}, {"step": "cyclo[C(CHCH3)CHCHCHCH]* → cyclo[C(CHCH2)CHCHCHCH]* + H*", "times": "2", "values": "as above"}, {"step": "cyclo[C(CHCH2)CHCHCHCH]* → cyclo[C(CHCH)CHCHCHCH]* + H*", "times": "2", "values": "as above"}, {"step": "cyclo[C(CHCH)CHCHCHCH]* → cyclo[C(CHC)CHCHCHCH]* + H*", "times": "2", "values": "as above"}, {"step": "cyclo[C(CHC)CHCHCHCH]* → cyclo[C(CC)CHCHCHCH]* + H*", "times": "2", "values": "as above"}, {"step": "cyclo[C(CC)CHCHCHCH]* → CHCHCHCHCCC*", "times": "2", "values": "as above"}, {"step": "CHCHCHCHCCC* → CCHCHCHCCC* + H*", "times": "2", "values": "as above"}, {"step": "CCHCHCHCCC* → CCCHCHCCC* + H*", "times": "2", "values": "as above"}, {"step": "2 H* → H2*, with no saddle by assumption", "times": "8", "values": "as above"}, {"step": "H2* → H2(g)", "times": "8", "values": "as above"}, {"step": "Mo* → Mo(s)", "values": "as above"}]}, "by_thermodynamics": {"about": "Each reactant's most favourable overall reaction by itself or with the film, whatever its rate, among the calculated solids and this network's gases, by rev-vdW-DF2's free energy at 300 °C.", "MoH2(EtCp)2": {"reaction": "27 Mo(s) + MoH2(EtCp)2(g) → 14 Mo2C(s) + 10 H2(g)", "electronic energy, and free energy at 200, 300 and 400 °C with each gas at 1 bar, in eV": {"rev-vdW-DF2": [-7.38, -14.75, -15.79, -16.87], "r²SCAN+rVV10": [-5.66, -13.03, -14.07, -15.15], "optB88-vdW": [-6.74, -14.11, -15.15, -16.23], "RPBE": [-3.72, -11.09, -12.13, -13.21]}, "agreement": "The functionals agree on the sign at 300 °C, where they differ by up to 3.66 eV, or 26% of its mean size."}, "N2O": {"reaction": "9/2 Mo(s) + N2O(g) → 2 Mo2N(s) + 1/2 MoO2(s)", "electronic energy, and free energy at 200, 300 and 400 °C with each gas at 1 bar, in eV": {"rev-vdW-DF2": [-5.69, -4.91, -4.74, -4.58], "r²SCAN+rVV10": [-5.88, -5.11, -4.93, -4.77], "optB88-vdW": [-5.9, -5.13, -4.95, -4.79], "RPBE": [-3.87, -3.09, -2.92, -2.76]}, "agreement": "The functionals agree on the sign at 300 °C, where they differ by up to 2.03 eV, or 46% of its mean size."}}, "decomposition_in_the_gas": {"method": "Single points in Gaussian bases in our DFT code, on PBE0-D3(BJ) structures, for the single steps that a search with the learned potential OrbMol-v2 found likeliest. Saddles have transition-state theory's rates, and bonds that break without one a ceiling, from rejoining at every collision. The rates are for 10 Pa of the vapour in 100 Pa of N2, and are forward ones alone, so less is lost where the products rejoin. Surfaces, chains and routes of several steps aren't counted, and can be far faster. Against 5 measured rates of silanes' and aluminium alkyls' eliminations at high pressure, the rates were off by a mean factor of 18.1 in ωB97M-V, 19.8 in PBE0-D3(BJ) and 86.0 in r²SCAN-D4. As free-energy barriers, in ωB97M-V, 8 differences between them of over 0.2 eV (0.68 on average) were 29% off, and 100% had the right sign. So ωB97M-V missed our pass mark (tenfold, with differences under 50% off and 85% right in sign). No transition metal's rate was checked, nor the slowing at low pressure. These rates aren't in the simulation.", "MoH2(EtCp)2": {"fastest_at_400_°C": "MoH2(EtCp)2 → Mo(EtCp)2 + H2", "doubts": ["Some of these results are doubtful; see the notes after them."], "log10 of a ceiling on the calculated channels' forward rate per second at 200, 300 and 400 °C": {"ωB97M-V": [5.8, 6.7, 6.8], "PBE0-D3(BJ)": [5.5, 6.7, 6.8], "r²SCAN-D4": [5.2, 6.6, 6.8], "ωB97M(2)": [2.7, 5.3, 6.6]}, "notes_on_the_results": {"doubts": ["The fastest channel, MoH2(EtCp)2 → Mo(EtCp)2 + H2, needs a change of spin, so its real rate may be lower by many powers of ten."]}}, "N2O": {"fastest_at_400_°C": "N2O → N2 + O", "doubts": ["Some of these results are doubtful; see the notes after them."], "log10 of a ceiling on the calculated channels' forward rate per second at 200, 300 and 400 °C": {"ωB97M-V": [-8.2, -5.2, -3.2], "PBE0-D3(BJ)": [-12.3, -8.5, -5.9], "r²SCAN-D4": [-14.2, -10.2, -7.3], "ωB97M(2)": [-8.5, -5.5, -3.4], "CCSD(T)": [-7.4, -4.6, -2.6]}, "notes_on_the_results": {"doubts": ["The fastest channel, N2O → N2 + O, needs a change of spin, so its real rate may be lower by many powers of ten."]}}}}, "simulated_growth": {"about": "Simulated every 25 °C. Growth is the metal's atoms a nm² in the last cycle, and counts from 0.15. It's unlimited, as in chemical vapour deposition, if it's over 30 or if a dose of the precursor by itself still deposits over a quarter as much after 200 to 1,900 s of it, on the shared steps, which lack any traps or routes that this cycle's add. That deposit may then still be changing, by tenfold or more. What one reactant deposits otherwise is named at about that share, and etching is a net loss of the metal. Such rates assume an endless supply of gas. Self-limited growth needn't be saturated, since the cycle may clear the residues that stop a reactant by itself. A window is where growth is self-limited, the metal's share of the deposit is within 9 at.% of the film's, the precursor doesn't go on depositing with its residues, and no foreign solid is named. One is named only if it's favoured at the end of every dose (in unlimited growth, of the precursor's), among the elements and the incomplete set of compounds, nearly all binary, that were calculated. The face also has to hold over one atom a nm² of each of its foreign elements, even if only in whole ligands, so a solid may be favoured within a window too. Of several, the one that gains most for each of its atoms is named, though another may be more stable. Where the cycles swing, and no solid passes that test in all of them, one that passes it in over half of them is named. Wherever growth passed those tests as self-limited, up to five cycles were also run with the precursor's dose 100 times as long, and likewise with that of any co-reactant with Al or Zn. The precursor's part of a deposit is its metal, and that co-reactant's is all the rest. Unless that part was then under 4.5 atoms a nm², or under 7.5 times the usual growth, whole runs followed with the dose 10 and 100 times as long, and one that swings gives its mean. A rise from one length to the next is steep if each usual dose's length adds over 0.15 atoms a nm², and over a quarter of the usual growth. Growth doesn't count as self-limited where that part passes 45 atoms a nm² (80 for the precursor on a metal, with a co-reactant of Si or B, or with one of Al or Zn where the precursor alone deposits under 0.15) with or after a steep rise, even if it then levels off. Where the hundredfold dose gave under 45, but over 13.5 and over 22.5 times the usual growth, a dose 1,000 times as long was run too, which counts only if its own rise is steep. All those runs start from the clean face, which a longer dose can poison sooner, so a rise can be missed. The amounts are given up to 400 °C, and not for the further runs. All four functionals put every checked deposition from a halide, a carbonyl or RuO4 too far uphill, by about half of its enthalpy's mean size, so a lack of growth, or etching, may be false even where they agree.", "doubt": "As the precursor lands, a ligand already lets go of much of its hold on the metal, so its binding includes that, and its first barriers aren't those of the whole molecule. Whether a search finds such a form is partly chance, and can make similar precursors' binding differ by over 2 eV. The precursor's carbon has no sink in the model's main runs, so any that stays shuts the face, and limits the growth by assumption. A lack of deposition by the precursor alone, or a window's upper end, is therefore no sign that it's stable. In the other limit, if its carbon can also become graphite with no barrier, which may be too easy, the precursor alone first goes on depositing at 200 °C in rev-vdW-DF2. Only bare C atoms and chains become graphite, so any other fragments can jam the face, and delay that by over 100 K. At 175 °C in rev-vdW-DF2 the cycles don't settle, but swing, and their mean is given. Such swings need the model's uniform layer, and may not be real. Near or below the simulated amounts of O*, DFT's layers rebuild the face or react, so their saturation is unsure, and a real face may go on reacting.", "rev-vdW-DF2": {"outcomes": {"50 to 350 °C": "no growth of Mo, with solid MoO2 favoured", "375 to 400 °C": "self-limited growth, with solid MoO2 favoured", "425 to 650 °C": "self-limited growth"}, "°C": [100, 150, 200, 250, 300, 350, 400], "Mo in a cycle": [0, 0.022, 0, 0, 0, 0, 1.4], "Mo from the precursor alone, with no sink for its carbon": [0, 0, 0, 0, 0, 0, 0], "Mo from the precursor alone, if its residues can form solids, and its carbon graphite, with no barrier": [0, 0, 0.97, 1.9, 5.7, 57, 470], "still_changing_in_the_last_cycle": "150 °C", "where_the_layer_swings_from_cycle_to_cycle_so_that_the_last_ones'_mean_is_given": "175 °C", "C left in broken ligands by its first dose": [24, 24, 25, 25, 25, 24, 22], "at_350_°C_where_the_cycles_give_no_growth": {"left_on_each_nm2": {"O*": 16, "MoO(EtCp)*": 2.0}, "most_limiting_step": "MoH(EtCp)* → MoH* + (EtCp)*, in the dose and purge of MoH2(EtCp)2. Its barrier on the bare face is 0.47 eV. Made ten times faster both ways, it raises the growth a few cycles later from 2.9e-06 to 4.4e-06, the most of 1 tried that pile up no residue. Over the last 20 of 200 more cycles the mean growth is 3.5e-06 with that haste, and 9.7e-07 without."}}, "r²SCAN+rVV10": {"outcomes": {"50 to 425 °C": "no growth of Mo, with solid MoO2 favoured", "450 °C": "self-limited growth, with solid MoO2 favoured", "475 to 650 °C": "self-limited growth"}, "°C": [100, 150, 200, 250, 300, 350, 400], "Mo in a cycle": [0, 0.017, 0, 0, 0, 0, 0], "Mo from the precursor alone, with no sink for its carbon": [0, 0, 0, 0, 0, 0, 0], "Mo from the precursor alone, if its residues can form solids, and its carbon graphite, with no barrier": [0, 0, 0, 1.8, 2.0, 6.0, 48], "C left in broken ligands by its first dose": [23, 24, 24, 25, 25, 24, 22], "at_400_°C_where_the_cycles_give_no_growth": {"left_on_each_nm2": {"O*": 15, "MoO(EtCp)*": 2.0}, "most_limiting_step": "MoH(EtCp)* → MoH* + (EtCp)*, in the dose and purge of MoH2(EtCp)2. Its barrier on the bare face is 0.49 eV. Made ten times faster both ways, it raises the growth a few cycles later from 2.2e-06 to 3.8e-06, the most of 1 tried that pile up no residue. Over the last 20 of 200 more cycles the mean growth is 3.1e-06 with that haste, and 7.8e-07 without."}}, "optB88-vdW": {"outcomes": {"50 to 375 °C": "no growth of Mo, with solid MoO2 favoured", "400 to 425 °C": "self-limited growth, with solid MoO2 favoured", "450 to 650 °C": "self-limited growth"}, "°C": [100, 150, 200, 250, 300, 350, 400], "Mo in a cycle": [0, 0, 0, 0, 0, 0, 0.9], "Mo from the precursor alone, with no sink for its carbon": [0, 0, 0, 0, 0, 0, 0], "Mo from the precursor alone, if its residues can form solids, and its carbon graphite, with no barrier": [0, 0, 0.41, 1.8, 3.1, 25, 210], "C left in broken ligands by its first dose": [24, 24, 25, 25, 25, 24, 22], "at_375_°C_where_the_cycles_give_no_growth": {"left_on_each_nm2": {"O*": 16, "MoO(EtCp)*": 2.0}, "most_limiting_step": "The face is still slowly filling with C, of which the doses remove less than they bring."}}, "RPBE": {"outcomes": {"50 to 225 °C": "no growth of Mo, with solid Mo4O11 favoured", "250 to 300 °C": "no growth of Mo, with solid Mo4O11 favoured; the precursor by itself deposits more if its residues can form Mo2C", "325 to 400 °C": "self-limited growth; the precursor by itself deposits more if its residues can form Mo2C", "425 to 500 °C": "growth; the deposit rises steeply with a longer dose of MoH2(EtCp)2, to several layers; the precursor by itself deposits more if its residues can form Mo2C", "525 to 650 °C": "unlimited growth, with solid Mo2C favoured; the precursor by itself deposits more if its residues can form Mo2C"}, "°C": [100, 150, 200, 250, 300, 350, 400], "Mo in a cycle": [0, 0, 0, 0, 0, 3.0, 2.7], "Mo from the precursor alone, with no sink for its carbon": [0.14, 0.048, 0.032, 0, 0, 0, 0], "the same if its residues can form solids": [0.14, 0.021, 0, 7.5, 8.7, 92, 820], "Mo from the precursor alone, if its residues can form solids, and its carbon graphite, with no barrier": [0.024, 46, 110, 440, 5300, 45000, 87000], "atoms a nm² in a cycle with longer doses of MoH2(EtCp)2": {"400 °C": {"times as long": [1, 10, 100], "Mo": [2.7, 2.8, 20]}}, "still_changing_in_the_last_cycle": "325 °C", "earlier_cycles_that_did_grow_where_the_last_doesn't,_if_ten_or_more": {"175 °C": 21, "200 °C": 30, "225 °C": 33, "250 °C": 36, "275 °C": 41, "300 °C": 48}, "C left in broken ligands by its first dose": [15, 13, 13, 13, 14, 14, 12], "at_300_°C_where_the_cycles_give_no_growth": {"left_on_each_nm2": {"O*": 14, "MoO(EtCp)*": 2.0}, "most_limiting_step": "Mo(EtCp)* → Mo* + (EtCp)*, in the dose and purge of MoH2(EtCp)2. Its barrier on the bare face is 0.04 eV. Made ten times faster both ways, it raises the growth a few cycles later from 4.8e-06 to 8.7e-06, the most of 1 tried that pile up no residue. Over the last 20 of 200 more cycles the mean growth is 9e-06 with that haste, and 1.1e-06 without. It makes a bare adatom, which real growth may not need."}}, "rev-vdW-DF2, if every adsorbate crowds every other": {"50 °C": "no growth of Mo, with solid MoO2 favoured", "75 to 200 °C": "no growth of Mo, with solid C favoured", "225 °C": "no growth of Mo, with solid MoO2 favoured", "250 to 325 °C": "no growth of Mo, with solid C favoured", "350 to 650 °C": "no growth of Mo, with solid MoO2 favoured"}}, "one_simulated_cycle": {"about": "Cycle 21 of rev-vdW-DF2's simulation at 400 °C, on each nm². Only the largest amounts are given.", "doses": [{"dose": "MoH2(EtCp)2", "gases_given_off_less_taken_up": {"H2(g)": 12, "MoH2(EtCp)2(g)": -1.4, "CO(g)": 0.72, "CO2(g)": 0.21, "cyclo[C(CHCH3)CHCHCHCH](g)": 0.11}, "left_after_its_purge": {"O*": 14, "C2*": 4.1, "CCCHCHCCC*": 1.1, "C*": 0.7, "CCCHCHCC*": 0.23}}, {"dose": "N2O", "gases_given_off_less_taken_up": {"N2(g)": 15000000, "N2O(g)": -15000000, "O2(g)": 7600000, "CO2(g)": 18, "H2(g)": 1.3, "CO(g)": 0.0084}, "left_after_its_purge": {"O*": 15}}]}, "simulated_window_up_to_400_°C": {"rev-vdW-DF2": "none", "r²SCAN+rVV10": "none", "optB88-vdW": "none", "RPBE": "none", "agreement": "No functional has one.", "rev-vdW-DF2, if every adsorbate crowds every other": "none", "self-limited growth, without the window's other conditions": {"rev-vdW-DF2": "375 to 400 °C", "r²SCAN+rVV10": "none", "optB88-vdW": "400 °C", "RPBE": "325 to 400 °C"}}}